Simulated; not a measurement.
{"formula": "Al", "space_group": "Fm-3m", "property": "sound speeds, the Debye temperature, and rough estimates of the thermal conductivity", "method": {"name": "Christoffel's equation for sound, starting from the crystal as relaxed in PBE", "program": "dft", "run_in": "PBE", "by_quantity": ["Debye temperature, longitudinal speed of sound, transverse speed of sound: PBE, from the elastic constants"], "in_general": "The elastic constants, from strained cells in the ground state's own method, give the speeds and the Debye temperature. Cahill's model gives the conductivity of a glass, and Slack's formula a rough one for the crystal, with no scattering calculated and the anharmonicity guessed from Poisson's ratio. In our test on 51 measured crystals, with r²SCAN's elastic constants, Slack's was typically off by a factor of 2.6, either way. The ground state's own program gives the stresses. Our own scripts fit the elastic constants to them, and apply the published formulas."}, "structure": {"cell": {"a": 4.04}, "sites": [["Al", "4a", 0, 0, 0]], "relaxed_in": "PBE", "starting_structure": "a measured one from the Crystallography Open Database"}, "values": {"longitudinal_sound_speed_of_a_polycrystal_in_km/s": 6.6, "shear_sound_speed_of_a_polycrystal_in_km/s": 3.32, "Debye_mean_of_the_sound_speeds_in_km/s": 3.72, "highest_sound_speed_in_any_direction_in_km/s": 6.72, "lowest_sound_speed_in_any_direction_in_km/s": 3.09, "acoustic_impedance_of_a_polycrystal_in_MRayl": 17.9, "Debye_temperature_from_the_elastic_constants_in_K": 435, "least_lattice_thermal_conductivity_at_300_K_by_Cahill's_model_in_W/(m_K)": 0.97, "lattice_thermal_conductivity_at_300_K_by_Slack's_formula_in_W/(m_K)": null}, "notes_on_the_results": {"notes": ["Sound, from the elastic constants by the DFT code's PBE: in a polycrystal 6.60 km/s lengthwise and 3.32 in shear, from a bulk modulus of 78.5 GPa, a shear modulus of 29.9 GPa and a density of 2.72 g/cm³. Its acoustic impedance is 17.9 MRayl.", "The three waves' speeds in km/s are 6.45, 3.48 and 3.48 along a. Over all directions they range from 3.09 to 6.72.", "Debye temperature: 435 K, from a mean speed of 3.72 km/s, which is over the single crystal's directions and weights the slowest waves most.", "Cahill's model gives 0.97 W/(m K) at 300 K for the conductivity that its lattice would have as a glass, which is roughly the least that it could have.", "In PBE it is a metal, whose electrons carry and scatter heat, so Slack's estimate is left out."]}, "run_times": {"this_calculation": ["PBE relaxation in a fixed cell for the elastic constants, 2 runs (1 atom, 29×29×29 k-mesh, 1 step): 13 to 14 s each on 4 vCPUs (AMD EPYC)."]}}